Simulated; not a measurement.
{"material": "amorphous Bi₇₀Nb₃₀ oxide", "family": "optical oxide films and glasses", "design": {"base": "Bi", "second": "Nb", "second_percent": 30, "third": null, "third_percent": 0, "fourth": null, "fourth_percent": 0}, "nominal_atomic_percent": {"Bi": 25.0, "Nb": 10.71, "O": 64.29}, "method": "One cell of this glass, which learned potentials quenched from the melt and DFT then relaxed. One cell's values scatter about the glass's. Springs kept the hot anions from pairing. So fast a quench leaves more disorder than a real glass has, and the composition may really crystallise or unmix. VASP then calculated the cells in r²SCAN+rVV10 at one k-point, without spin. A cell counts as relaxed if no force is over 0.15 eV/Å. A learned potential proposes how the ions follow a strain or a field, and directions in which it slides are pinned. That can leave one cell's modulus a fifth too high. The moduli are Voigt's averages, an upper bound. Neighbours are counted within 1.32 times the cation's usual distance to its three nearest anions, and their means are over the cations. The mean bond length averages each kind of bond's median. The formation energy is from the elements' crystals and molecules, whose runs had their own cutoff and k-meshes, with no correction. The electrons' responses are plain r²SCAN's. ε∞ and the Born charges are from our DFT code, by perturbation theory on a 3×3×3 mesh, and the ions' part of κ from its r²SCAN+rVV10 forces at one k-point. For the charges and the ions' part, our DFT code first relaxed each cell's atoms and volume again, in r²SCAN+rVV10. ε∞, the other values and any relaxed structure shown are of the cells as VASP had relaxed them. The spectrum is VASP's, of independent electrons on a 2×2×2 mesh, with the empty bands raised by HSE06's shift. Tauc's line is fitted where α is 30,000 to 200,000 per cm, and no gap is given where it ends well below the cells' lowest transitions. The index is at 633 nm, from our DFT code's ε∞, with that spectrum's dispersion.", "check_against_measurements": {"summary": "Against measurements on dense films and bulk glasses of oxides and oxynitrides, this method's mean error, and its root-mean-square error in a change, were: density 1% low and 5% (45 cases); Young's modulus 18% low and 21% (29 cases); index 1% high and 3% (34 cases); dielectric constant κ 3% low and 37% (76 cases); Tauc gap 13% low and 23% (31 cases, and 1 with no value). Over amorphous materials of all sorts, they were 1% high and 2% for 50 bond lengths, and 1% high and 13% for 53 coordination numbers. No formation energy or thermal conductivity was compared. Those cases had ε∞, the Born charges and the forces from VASP, so the index and κ with our DFT code's haven't been compared with measurements.", "properties": {"density": {"bar": "met", "least_change_taken_as_resolved": "12%"}, "Young's modulus": {"bar": "missed, with an error in a change of 21% (23% among films), against a bar of 11% and 64% for predicting no change", "least_change_taken_as_resolved": "26%"}, "refractive index": {"bar": "missed, with an error in a change of 4.1% among films, against a bar of 3.5% and 19% for predicting no change", "least_change_taken_as_resolved": "7%"}, "dielectric constant κ": {"bar": "missed, with an error in a change of 37% (45% among films), against a bar of 15% and 90% for predicting no change", "least_change_taken_as_resolved": "57%"}, "Tauc gap": {"bar": "missed, with an error in a change of 23%, against a bar of 9% and 39% for predicting no change", "least_change_taken_as_resolved": "26%"}, "mean bond length": {"bar": "missed, with an error in a change of 2.7% among films, against a bar of 2% and 22% for predicting no change", "least_change_taken_as_resolved": "4%"}, "mean coordination number": {"bar": "missed, with an error in a change of 13% (15% among films), against a bar of 10% and 69% for predicting no change", "least_change_taken_as_resolved": "17%"}}}, "atoms_in_the_cell": {"Bi": 25, "Nb": 11, "O": 65}, "density_g_per_cm3": 7.737, "youngs_modulus_gpa": 57.138, "mean_coordination": 5.444, "mean_bond_length_angstrom": 2.214, "formation_energy_ev_per_atom": -1.929, "static_dielectric_constant": 32.592, "refractive_index": 2.42, "tauc_gap_ev": 3.523, "bulk_modulus_gpa": 41.323, "shear_modulus_gpa": 22.503, "electronic_dielectric_constant": 5.468, "hse06_gap_between_levels_at_gamma_ev": 3.7, "failures": [], "structure_from_the_learned_potential": {"cubic_cell_side_angstrom": 11.87, "positions_angstrom": {"Bi": [[10.844, 3.008, 1.465], [2.05, 6.807, 8.281], [7.936, 9.496, 10.639], [8.462, 9.843, 6.936], [0.235, 6.549, 2.552], [2.0, 8.545, 0.112], [4.747, 9.627, 4.946], [8.426, 3.778, 6.77], [9.145, 11.48, 4.009], [1.111, 0.79, 11.027], [6.189, 0.752, 7.03], [5.773, 7.85, 1.554], [4.384, 10.45, 9.108], [8.317, 5.119, 3.603], [0.866, 9.578, 5.427], [11.214, 3.915, 9.268], [11.511, 5.64, 6.174], [2.583, 3.334, 3.413], [11.488, 2.212, 4.966], [4.122, 2.453, 9.389], [0.11, 9.876, 8.935], [5.862, 6.042, 10.171], [9.088, 5.953, 0.04], [6.713, 0.001, 1.008], [10.713, 10.707, 1.095]], "Nb": [[2.829, 0.589, 6.22], [6.283, 2.041, 4.004], [9.051, 8.436, 2.596], [5.719, 6.364, 6.565], [2.901, 6.907, 4.606], [9.651, 0.716, 9.615], [2.243, 4.61, 11.568], [2.861, 11.629, 2.47], [5.168, 3.898, 1.127], [9.005, 6.895, 8.518], [7.788, 2.992, 10.764]], "O": [[10.028, 7.097, 3.46], [2.125, 4.934, 9.751], [7.892, 7.093, 1.592], [1.787, 1.783, 5.16], [7.209, 6.674, 8.024], [10.101, 10.415, 5.8], [6.755, 3.448, 9.346], [0.512, 4.003, 0.288], [6.625, 9.724, 0.505], [0.324, 8.258, 1.298], [9.508, 3.536, 11.56], [8.845, 11.668, 1.629], [6.686, 0.471, 3.211], [9.819, 4.736, 2.057], [0.109, 5.939, 8.224], [9.513, 8.99, 0.735], [7.68, 9.122, 3.541], [2.004, 6.098, 6.241], [9.736, 8.585, 8.859], [1.752, 10.639, 1.396], [4.881, 1.395, 5.386], [4.933, 2.768, 2.83], [4.383, 11.168, 7.015], [3.188, 3.826, 1.353], [6.946, 5.046, 5.826], [6.367, 2.572, 0.276], [2.12, 6.323, 0.323], [0.967, 7.656, 4.234], [9.574, 4.065, 4.973], [8.121, 1.016, 10.808], [2.242, 1.478, 2.261], [7.085, 11.129, 5.944], [0.902, 8.363, 10.157], [7.287, 4.902, 11.555], [2.948, 8.713, 5.767], [0.652, 8.565, 7.287], [7.525, 3.171, 3.183], [10.947, 3.756, 7.173], [5.674, 5.412, 1.919], [4.462, 5.946, 5.18], [2.906, 11.225, 4.367], [7.882, 7.353, 10.469], [4.413, 4.486, 11.275], [4.801, 0.497, 9.806], [5.873, 8.163, 6.109], [4.573, 6.06, 7.973], [9.578, 6.453, 6.8], [6.439, 9.972, 9.092], [1.533, 11.335, 6.82], [3.98, 8.098, 3.484], [1.82, 11.079, 9.918], [7.428, 2.117, 5.689], [2.326, 5.692, 3.306], [9.003, 11.619, 8.192], [10.838, 0.87, 3.51], [3.059, 1.699, 7.679], [5.029, 7.443, 11.517], [10.329, 9.881, 3.116], [10.354, 11.207, 10.728], [4.532, 11.376, 1.808], [2.468, 2.371, 10.694], [0.317, 3.477, 3.384], [11.523, 1.389, 9.523], [9.252, 2.591, 9.161], [9.553, 5.411, 9.527]]}}, "structure_relaxed_by_dft": {"cubic_cell_side_angstrom": 11.607, "positions_angstrom": {"Bi": [[10.744, 2.796, 1.798], [1.987, 6.838, 7.873], [7.968, 9.198, 10.455], [8.161, 9.311, 6.711], [0.355, 6.611, 2.142], [2.103, 8.825, 11.475], [4.864, 9.541, 4.909], [8.091, 3.7, 6.86], [8.775, 11.307, 3.802], [0.874, 0.932, 10.906], [6.193, 0.622, 7.063], [5.527, 7.657, 1.43], [4.468, 9.86, 8.912], [8.146, 4.998, 3.672], [0.371, 9.614, 5.043], [11.473, 4.041, 8.898], [11.252, 5.692, 5.711], [2.486, 3.469, 3.551], [11.104, 2.148, 5.237], [4.212, 2.132, 9.555], [0.049, 9.697, 8.518], [5.786, 5.853, 9.793], [8.948, 5.565, 0.117], [6.472, 0.017, 0.903], [10.647, 10.374, 1.062]], "Nb": [[2.765, 0.559, 6.257], [6.09, 2.011, 4.056], [8.782, 8.219, 2.581], [5.605, 6.174, 6.333], [2.863, 7.004, 4.39], [9.408, 0.592, 9.268], [2.197, 4.721, 11.38], [2.751, 11.571, 2.556], [5.041, 3.819, 1.113], [9.032, 6.617, 8.33], [7.604, 2.81, 10.46]], "O": [[9.792, 6.942, 3.46], [1.887, 4.997, 9.499], [7.71, 6.865, 1.619], [1.727, 1.802, 5.292], [7.154, 6.221, 7.792], [9.961, 10.061, 5.7], [6.557, 3.428, 9.005], [0.521, 4.172, 0.388], [6.424, 9.485, 0.404], [0.274, 8.417, 0.835], [9.205, 3.242, 11.385], [8.584, 11.332, 1.622], [6.431, 0.412, 3.272], [9.575, 4.547, 2.126], [11.459, 6.049, 7.964], [9.286, 8.719, 0.723], [7.466, 9.026, 3.549], [1.878, 5.907, 5.904], [9.667, 8.371, 8.675], [1.581, 10.492, 1.681], [4.807, 1.437, 5.502], [4.781, 2.668, 2.811], [4.348, 10.763, 6.894], [3.091, 3.834, 1.39], [6.517, 4.572, 5.679], [6.003, 2.368, 0.084], [2.107, 6.447, 0.414], [0.951, 7.766, 3.911], [9.44, 3.925, 5.064], [7.843, 0.831, 10.511], [1.949, 1.631, 2.363], [6.868, 10.738, 5.765], [1.147, 8.228, 9.611], [7.035, 4.641, 11.385], [3.193, 8.343, 5.759], [0.481, 8.365, 6.792], [7.389, 3.049, 3.184], [11.474, 3.753, 6.772], [5.505, 5.321, 1.962], [4.403, 5.908, 4.859], [3.0, 11.106, 4.411], [7.858, 7.045, 10.15], [4.269, 4.437, 11.001], [4.803, 0.077, 9.883], [6.082, 7.936, 5.896], [4.438, 6.051, 7.751], [9.248, 6.416, 6.487], [6.507, 9.574, 8.605], [1.426, 11.047, 6.826], [3.798, 8.104, 3.155], [1.634, 10.728, 10.215], [7.411, 1.933, 5.733], [2.093, 5.646, 3.144], [8.725, 11.235, 7.868], [10.375, 1.163, 3.346], [3.144, 1.52, 7.79], [4.848, 7.376, 11.041], [10.182, 9.644, 3.081], [10.045, 10.815, 10.44], [4.29, 11.304, 1.641], [2.327, 2.403, 10.536], [0.229, 3.511, 3.664], [11.277, 1.197, 9.127], [8.9, 2.397, 8.853], [9.475, 5.083, 9.326]]}}, "run_times": ["r²SCAN response to a field in our DFT code, 8 runs (100 to 101 atoms): 32 to 42 s each on one H100.", "r²SCAN+rVV10 relaxation in our DFT code, 4 runs (100 to 101 atoms): 96 to 406 s each on 8 vCPUs (AMD EPYC, Intel Xeon).", "r²SCAN+rVV10 force constants in our DFT code, along moves proposed by the learned potential PET-MAD-S 1.6, 4 runs (100 to 101 atoms): 153 to 498 s each on 8 vCPUs (AMD EPYC, Intel Xeon)."]}